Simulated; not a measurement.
{"formula": "Cu3ZnW4O16", "space_group": "P1", "property": "electric field gradients and quadrupole couplings", "method": {"name": "r²SCAN+U (U = 3 eV on Cu and 3 eV on W)", "program": "dft", "known_error": "In our tests on 74 crystals, none a known magnet or with a U, 83 quadrupole couplings lay typically 10% from the measured ones, but small ones can be far off, and in four salts with nearly degenerate d orbitals Fe's Mössbauer splittings were mostly 1.6 to 3 times too large."}, "notes": ["The gradients are for atoms at rest. Vzz is the tensor's principal value of largest size. A coupling is the size of eQVzz/h, for the isotope's tabulated quadrupole moment Q (Stone, IAEA, INDC(NDS)-0833, 2021). A site's number counts its element's sites in the structure's order.", "Spin–orbit coupling is left out, which can move the gradients at and beside W. In our tests it moved some heavy elements' by next to nothing, and Bi's in Bi₂Se₃ by over half.", "We haven't compared a gradient at W1, W2, W3 and W4 with measurement, so the known error doesn't cover it.", "The gradients are those of the magnetic state, whose order, uneven filling of the orbitals or slight distortion can give a site a gradient or an asymmetry that the structure's symmetry forbids. Where it makes a site's atoms differ, the largest is given. An NQR line leaves out the hyperfine field of that order, which would split it.", "The remaining notes are on the crystal's structure and ground state.", "In our tests on ten oxides and oxychlorides of divalent Cu, the gap in r²SCAN with a U missed measured ones by 0.4 eV on average, and was from 1.0 too narrow to 0.4 too wide.", "r²SCAN+U can choose the wrong magnetic order, or give one to a crystal that really has none."], "caution": "Some of these results are doubtful; see the notes after them.", "values": {"sites": {"Cu1": {"Vzz_1e21_V_per_m2": -19.8, "asymmetry": 0.07, "Vzz_axis": "at 89° to its shortest bond (to O)", "isotope": "63Cu", "quadrupole_coupling_size_MHz": 105, "highest_NQR_line_MHz": 52.7}, "Cu2": {"Vzz_1e21_V_per_m2": -20.2, "asymmetry": 0.17, "Vzz_axis": "at 88° to its shortest bond (to O)", "isotope": "63Cu", "quadrupole_coupling_size_MHz": 108, "highest_NQR_line_MHz": 54.1}, "Cu3": {"Vzz_1e21_V_per_m2": -21.3, "asymmetry": 0.21, "Vzz_axis": "at 87° to its shortest bond (to O)", "isotope": "63Cu", "quadrupole_coupling_size_MHz": 113, "highest_NQR_line_MHz": 57.1}, "Zn": {"Vzz_1e21_V_per_m2": 4.19, "asymmetry": 0.49, "isotope": "67Zn", "quadrupole_coupling_size_MHz": 12.4, "highest_NQR_line_MHz": 3.56}, "W1": {"Vzz_1e21_V_per_m2": 23.2, "asymmetry": 0.23}, "W2": {"Vzz_1e21_V_per_m2": 23.9, "asymmetry": 0.4}, "W3": {"Vzz_1e21_V_per_m2": 21.6, "asymmetry": 0.45}, "W4": {"Vzz_1e21_V_per_m2": 17.4, "asymmetry": 0.49}, "O1": {"Vzz_1e21_V_per_m2": -4.5, "asymmetry": 0.22, "isotope": "17O", "quadrupole_coupling_size_MHz": 2.79, "highest_NQR_line_MHz": 0.827}, "O2": {"Vzz_1e21_V_per_m2": -3.21, "asymmetry": 0.54, "isotope": "17O", "quadrupole_coupling_size_MHz": 1.99, "highest_NQR_line_MHz": 0.568}, "O3": {"Vzz_1e21_V_per_m2": 3.21, "asymmetry": 0.73, "isotope": "17O", "quadrupole_coupling_size_MHz": 1.99, "highest_NQR_line_MHz": 0.55}, "O4": {"Vzz_1e21_V_per_m2": 3.03, "asymmetry": 0.74, "isotope": "17O", "quadrupole_coupling_size_MHz": 1.88, "highest_NQR_line_MHz": 0.518}, "O5": {"Vzz_1e21_V_per_m2": -3.09, "asymmetry": 0.45, "isotope": "17O", "quadrupole_coupling_size_MHz": 1.91, "highest_NQR_line_MHz": 0.553}, "O6": {"Vzz_1e21_V_per_m2": -6.28, "asymmetry": 0.54, "isotope": "17O", "quadrupole_coupling_size_MHz": 3.89, "highest_NQR_line_MHz": 1.11}, "O7": {"Vzz_1e21_V_per_m2": -5.4, "asymmetry": 0.4, "isotope": "17O", "quadrupole_coupling_size_MHz": 3.34, "highest_NQR_line_MHz": 0.973}, "O8": {"Vzz_1e21_V_per_m2": -2.82, "asymmetry": 0.57, "isotope": "17O", "quadrupole_coupling_size_MHz": 1.75, "highest_NQR_line_MHz": 0.496}, "O9": {"Vzz_1e21_V_per_m2": -2.81, "asymmetry": 0.6, "isotope": "17O", "quadrupole_coupling_size_MHz": 1.74, "highest_NQR_line_MHz": 0.491}, "O10": {"Vzz_1e21_V_per_m2": -6.24, "asymmetry": 0.5, "isotope": "17O", "quadrupole_coupling_size_MHz": 3.86, "highest_NQR_line_MHz": 1.11}, "O11": {"Vzz_1e21_V_per_m2": -4.03, "asymmetry": 0.76, "isotope": "17O", "quadrupole_coupling_size_MHz": 2.49, "highest_NQR_line_MHz": 0.685}, "O12": {"Vzz_1e21_V_per_m2": -6.19, "asymmetry": 0.6, "isotope": "17O", "quadrupole_coupling_size_MHz": 3.83, "highest_NQR_line_MHz": 1.08}, "O13": {"Vzz_1e21_V_per_m2": 1.88, "asymmetry": 0.82, "isotope": "17O", "quadrupole_coupling_size_MHz": 1.16, "highest_NQR_line_MHz": 0.316}, "O14": {"Vzz_1e21_V_per_m2": 3.08, "asymmetry": 0.77, "isotope": "17O", "quadrupole_coupling_size_MHz": 1.9, "highest_NQR_line_MHz": 0.523}, "O15": {"Vzz_1e21_V_per_m2": -3.67, "asymmetry": 0.5, "isotope": "17O", "quadrupole_coupling_size_MHz": 2.27, "highest_NQR_line_MHz": 0.652}, "O16": {"Vzz_1e21_V_per_m2": -4.0, "asymmetry": 0.17, "isotope": "17O", "quadrupole_coupling_size_MHz": 2.48, "highest_NQR_line_MHz": 0.739}}}, "structure": {"cell": {"a": 4.7, "b": 4.884, "c": 11.662, "alpha": 88.5, "beta": 84.22, "gamma": 87.77}, "sites": [["Cu", "1a", 0, 0, 0], ["Cu", "1a", 0.0012, 0.4896, 0.84], ["Cu", "1a", 0.9882, 0.9948, 0.502], ["Zn", "1a", 0.9839, 0.4809, 0.3288], ["W", "1a", 0.4724, 0.4957, 0.5825], ["W", "1a", 0.4941, 0.5072, 0.0833], ["W", "1a", 0.5116, 0.9893, 0.7577], ["W", "1a", 0.5099, -0.0034, 0.2603], ["O", "1a", 0.2332, 0.1484, 0.8614], ["O", "1a", 0.2328, 0.1461, 0.3631], ["O", "1a", 0.2361, 0.6627, 0.4905], ["O", "1a", 0.2553, 0.6747, 0.9939], ["O", "1a", 0.2741, 0.1879, 0.6252], ["O", "1a", 0.2774, 0.6733, 0.7288], ["O", "1a", 0.2881, 0.6852, 0.2281], ["O", "1a", 0.2928, 0.2, 0.1264], ["O", "1a", 0.7086, 0.2973, 0.718], ["O", "1a", 0.7043, 0.8122, 0.6119], ["O", "1a", 0.7213, 0.3093, 0.2219], ["O", "1a", 0.7236, 0.8201, 0.1134], ["O", "1a", 0.7447, 0.828, 0.3507], ["O", "1a", 0.7482, 0.8168, 0.8474], ["O", "1a", 0.7532, 0.3355, 0.4835], ["O", "1a", 0.7693, 0.3431, 0.9816]], "relaxed_in": "r²SCAN+U (U = 3 eV on Cu and 3 eV on W)", "starting_structure": "a calculated one from the Materials Project"}, "ground_state": {"method": "r²SCAN+U", "program": "dft", "energy_above_hull_meV_per_atom": 3, "magnetic_order": "antiferromagnetic"}, "notes_on_the_results": {"notes": ["By Löwdin's projections, Cu1's d orbitals hold 9.22 electrons, and dxy + dx²−y² − (dxz + dyz)/2 − dz² is −0.70, with z along the axis of Vzz; Cu2's d orbitals hold 9.22 electrons, and dxy + dx²−y² − (dxz + dyz)/2 − dz² is −0.70, with z along the axis of Vzz; Cu3's d orbitals hold 9.21 electrons, and dxy + dx²−y² − (dxz + dyz)/2 − dz² is −0.70, with z along the axis of Vzz. These counts move charge from anions to cations, so they compare only between sites with like neighbours, and to about 0.03 electron. A positive imbalance makes Vzz more positive, but uneven p orbitals, which aren't counted, often outweigh it.", "Where the asymmetry is near 1, Vzz's sign and axis say little.", "The remaining notes are on the crystal's structure and ground state.", "The electrons with a U may settle in several states, and this is the lowest that a search found in this cell."]}, "run_times": {"this_property": ["r²SCAN+U single point with electric field gradients (48 atoms, 96 k-points, spin-polarised): 3.9 min on 16 vCPUs (AMD EPYC).", "r²SCAN+U single point (48 atoms, 96 k-points, spin-polarised): 4.1 min on 16 vCPUs (AMD EPYC).", "Together these used 2.1 vCPU-hours."]}}